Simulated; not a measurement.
{"material": "amorphous La₀.₇Lu₀.₃O₁.₅ on 4H-SiC", "family": "amorphous insulators on GaN and silicon carbide", "design": {"channel": "4H-SiC", "host": "La", "guest": "Lu", "share": 0.3, "nitrogen": 0}, "what": "one periodic stack of amorphous La₀.₇Lu₀.₃O₁.₅ and 4H-SiC(0001), with two interfaces", "formula": "La24Lu10C120H24O63Si120", "method": "Quenched from the melt with the learned potential PET-MAD, and partly relaxed in r²SCAN with the channel's inner planes held. The barriers use this stack's line-up, HSE06 edges for the channel, and dielectric-dependent PBE0 edges for the vibrating glass. The channel is two mirrored halves, whose backs are capped with hydrogen and face each other across a gap.", "check_against_measurements": {"summary": "Barriers for holes were compared with 18 photoemission values from three groups, mostly of simple oxides on GaN. A change of insulator within one group's values was 0.63 eV off, against 1.03 eV for predicting no change, but among the metal oxides alone it was hardly better than predicting no change. Barriers for electrons failed the same check (1.6 eV off, no better than no change), and oxynitrides, the interface's own dipole and the other properties are unchecked.", "properties": {"barrier for holes": {"bar": "missed, with an error in a change of 0.63 eV, where 0.5 was allowed and predicting no change gives 1.03", "least_change_taken_as_resolved": "0.65 eV"}}, "failed": {"barrier for electrons": "an error in a change of 1.63 eV, against a bar of 0.50 and 1.60 for predicting no change"}}, "known_limit": "Against 12 measured cases on GaN and SiC, ten of this method's conduction edges were within about 0.8 eV, as often high as low. MgO's was about 3 eV too low, and that of an oxide of Al and Ti 1.5 eV too high. So a change in the barrier for electrons between insulators was no better than predicting none.", "caveats": ["By our own rule, a cell is partly crystallised if its cations' strongest Bragg peak is over half a perfect crystal's. Glassy ones have 0.15 to 0.4 of it, and some lie between.", "The hybrid's gaps of these glasses can miss those of real films by about 2 eV either way. Silica's is 9.9 eV against a measured 8.9 (Afanas'ev and Stesmans, 2000), and MgO's barriers on GaN are 2.3 eV for holes and 0.1 for electrons, against a measured 1.2 and 2.8 (Supardan and colleagues, 2019)."], "quench_ps": 13.8, "partly_crystallised": false, "strongest_bragg_peak_of_the_cations": 0.452, "barriers_ev": {"electrons": 0.469, "holes": 1.592}, "r2scan_gap_at_one_k_point_ev": 1.773, "largest_force_left_ev_angstrom": 0.101, "structure_from_learned_potential": {"lattice_angstrom": [[9.228, 5.328, 0.0], [-9.228, 5.328, 0.0], [0.0, 0.0, 45.923]], "sites_fractional": [["Si", 0.0028, 0.5045, 0.5979], ["Si", 0.1708, 0.835, 0.5966], ["Si", 0.9969, 0.0021, 0.5976], ["Si", 0.1645, 0.3319, 0.5983], ["Si", 0.3364, 0.6621, 0.5973], ["Si", 0.3337, 0.1683, 0.5981], ["Si", 0.5056, 0.5026, 0.5971], ["Si", 0.6675, 0.8337, 0.593], ["Si", 0.501, 0.9987, 0.5976], ["Si", 0.6695, 0.3382, 0.5968], ["Si", 0.8401, 0.6744, 0.5969], ["Si", 0.8314, 0.1679, 0.5974], ["C", 0.1711, 0.6675, 0.5834], ["C", 0.3365, 0.0025, 0.5834], ["C", 0.1658, 0.1671, 0.584], ["C", 0.3344, 0.4967, 0.5834], ["C", 0.4986, 0.8319, 0.5828], ["C", 0.501, 0.3345, 0.5832], ["C", 0.6702, 0.668, 0.5824], ["C", 0.8333, 0.0032, 0.5823], ["C", 0.6661, 0.1677, 0.5834], ["C", 0.8368, 0.5048, 0.5832], ["C", 0.0046, 0.8388, 0.583], ["C", 0.9996, 0.3345, 0.5839], ["Si", 0.1674, 0.6665, 0.5423], ["Si", 0.334, 0.0007, 0.5423], ["Si", 0.1665, 0.1667, 0.5426], ["Si", 0.333, 0.4988, 0.5423], ["Si", 0.4995, 0.833, 0.5417], ["Si", 0.4998, 0.3333, 0.5422], ["Si", 0.6672, 0.6667, 0.5416], ["Si", 0.8333, 0.0006, 0.5416], ["Si", 0.6664, 0.1669, 0.5423], ["Si", 0.8341, 0.5009, 0.5422], ["Si", 0.001, 0.8345, 0.5421], ["Si", 0.9999, 0.3335, 0.5426], ["C", 0.1667, 0.5, 0.5283], ["C", 0.3333, 0.8333, 0.5283], ["C", 0.1667, 1.0, 0.5283], ["C", 0.3333, 0.3333, 0.5283], ["C", 0.5, 0.6667, 0.5283], ["C", 0.5, 0.1667, 0.5283], ["C", 0.6667, 0.5, 0.5283], ["C", 0.8333, 0.8333, 0.5283], ["C", 0.6667, 1.0, 0.5283], ["C", 0.8333, 0.3333, 0.5283], ["C", 0.0, 0.6667, 0.5283], ["C", 0.0, 0.1667, 0.5283], ["Si", 0.1667, 0.5, 0.4871], ["Si", 0.3333, 0.8333, 0.4871], ["Si", 0.1667, 1.0, 0.4871], ["Si", 0.3333, 0.3333, 0.4871], ["Si", 0.5, 0.6667, 0.4871], ["Si", 0.5, 0.1667, 0.4871], ["Si", 0.6667, 0.5, 0.4871], ["Si", 0.8333, 0.8333, 0.4871], ["Si", 0.6667, 1.0, 0.4871], ["Si", 0.8333, 0.3333, 0.4871], ["Si", 0.0, 0.6667, 0.4871], ["Si", 0.0, 0.1667, 0.4871], ["C", 0.1667, 0.6667, 0.4733], ["C", 0.3333, 0.0, 0.4733], ["C", 0.1667, 0.1667, 0.4733], ["C", 0.3333, 0.5, 0.4733], ["C", 0.5, 0.8333, 0.4733], ["C", 0.5, 0.3333, 0.4733], ["C", 0.6667, 0.6667, 0.4733], ["C", 0.8333, 0.0, 0.4733], ["C", 0.6667, 0.1667, 0.4733], ["C", 0.8333, 0.5, 0.4733], ["C", 0.0, 0.8333, 0.4733], ["C", 0.0, 0.3333, 0.4733], ["Si", 0.1667, 0.6667, 0.4322], ["Si", 0.3333, 0.0, 0.4322], ["Si", 0.1667, 0.1667, 0.4322], ["Si", 0.3333, 0.5, 0.4322], ["Si", 0.5, 0.8333, 0.4322], ["Si", 0.5, 0.3333, 0.4322], ["Si", 0.6667, 0.6667, 0.4322], ["Si", 0.8333, 0.0, 0.4322], ["Si", 0.6667, 0.1667, 0.4322], ["Si", 0.8333, 0.5, 0.4322], ["Si", 0.0, 0.8333, 0.4322], ["Si", 0.0, 0.3333, 0.4322], ["C", 1.0, 0.5, 0.4187], ["C", 0.1667, 0.8333, 0.4187], ["C", 0.0, 0.0, 0.4187], ["C", 0.1667, 0.3333, 0.4187], ["C", 0.3333, 0.6667, 0.4187], ["C", 0.3333, 0.1667, 0.4187], ["C", 0.5, 0.5, 0.4187], ["C", 0.6667, 0.8333, 0.4187], ["C", 0.5, 1.0, 0.4187], ["C", 0.6667, 0.3333, 0.4187], ["C", 0.8333, 0.6667, 0.4187], ["C", 0.8333, 0.1667, 0.4187], ["Si", 1.0, 0.5, 0.3774], ["Si", 0.1667, 0.8333, 0.3774], ["Si", 0.0, 0.0, 0.3774], ["Si", 0.1667, 0.3333, 0.3774], ["Si", 0.3333, 0.6667, 0.3774], ["Si", 0.3333, 0.1667, 0.3774], ["Si", 0.5, 0.5, 0.3774], ["Si", 0.6667, 0.8333, 0.3774], ["Si", 0.5, 1.0, 0.3774], ["Si", 0.6667, 0.3333, 0.3774], ["Si", 0.8333, 0.6667, 0.3774], ["Si", 0.8333, 0.1667, 0.3774], ["C", 0.1667, 0.6667, 0.3637], ["C", 0.3333, 0.0, 0.3637], ["C", 0.1667, 0.1667, 0.3637], ["C", 0.3333, 0.5, 0.3637], ["C", 0.5, 0.8333, 0.3637], ["C", 0.5, 0.3333, 0.3637], ["C", 0.6667, 0.6667, 0.3637], ["C", 0.8333, 0.0, 0.3637], ["C", 0.6667, 0.1667, 0.3637], ["C", 0.8333, 0.5, 0.3637], ["C", 0.0, 0.8333, 0.3637], ["C", 0.0, 0.3333, 0.3637], ["H", 0.1667, 0.6667, 0.3404], ["H", 0.3333, 0.0, 0.3404], ["H", 0.1667, 0.1667, 0.3404], ["H", 0.3333, 0.5, 0.3404], ["H", 0.5, 0.8333, 0.3404], ["H", 0.5, 0.3333, 0.3404], ["H", 0.6667, 0.6667, 0.3404], ["H", 0.8333, 0.0, 0.3404], ["H", 0.6667, 0.1667, 0.3404], ["H", 0.8333, 0.5, 0.3404], ["H", 0.0, 0.8333, 0.3404], ["H", 0.0, 0.3333, 0.3404], ["Si", 0.9959, 0.4994, 0.9995], ["Si", 0.164, 0.8363, 0.9982], ["Si", 0.0005, 0.0078, 0.0], ["Si", 0.1656, 0.3359, 0.999], ["Si", 0.3364, 0.6709, 0.0002], ["Si", 0.3329, 0.169, 0.9972], ["Si", 0.5004, 0.5023, 0.9981], ["Si", 0.6682, 0.8372, 0.9999], ["Si", 0.5016, 0.9993, 0.9996], ["Si", 0.6656, 0.3328, 1.0], ["Si", 0.8331, 0.6686, 0.9996], ["Si", 0.8312, 0.1659, 0.0072], ["C", 0.1649, 0.668, 0.0124], ["C", 0.3332, 0.0016, 0.0121], ["C", 0.1686, 0.1709, 0.0131], ["C", 0.3336, 0.5013, 0.013], ["C", 0.5017, 0.8354, 0.0144], ["C", 0.4991, 0.335, 0.0125], ["C", 0.6659, 0.6679, 0.0132], ["C", 0.8332, 0.9998, 0.0153], ["C", 0.664, 0.1672, 0.015], ["C", 0.832, 0.5008, 0.0137], ["C", 0.9994, 0.8376, 0.0131], ["C", 0.0003, 0.336, 0.0145], ["Si", 0.1663, 0.6673, 0.0542], ["Si", 0.3329, 0.0002, 0.0539], ["Si", 0.1678, 0.1675, 0.0543], ["Si", 0.3338, 0.5, 0.0543], ["Si", 0.5001, 0.8335, 0.0549], ["Si", 0.4994, 0.3337, 0.0541], ["Si", 0.666, 0.6664, 0.0544], ["Si", 0.8332, 0.9993, 0.0559], ["Si", 0.6658, 0.1666, 0.0558], ["Si", 0.8331, 0.5004, 0.0547], ["Si", 0.0002, 0.8342, 0.0544], ["Si", 0.0005, 0.3342, 0.0555], ["C", 0.1667, 0.5, 0.0684], ["C", 0.3333, 0.8333, 0.0684], ["C", 0.1667, 1.0, 0.0684], ["C", 0.3333, 0.3333, 0.0684], ["C", 0.5, 0.6667, 0.0684], ["C", 0.5, 0.1667, 0.0684], ["C", 0.6667, 0.5, 0.0684], ["C", 0.8333, 0.8333, 0.0684], ["C", 0.6667, 1.0, 0.0684], ["C", 0.8333, 0.3333, 0.0684], ["C", 0.0, 0.6667, 0.0684], ["C", 0.0, 0.1667, 0.0684], ["Si", 0.1667, 0.5, 0.1097], ["Si", 0.3333, 0.8333, 0.1097], ["Si", 0.1667, 1.0, 0.1097], ["Si", 0.3333, 0.3333, 0.1097], ["Si", 0.5, 0.6667, 0.1097], ["Si", 0.5, 0.1667, 0.1097], ["Si", 0.6667, 0.5, 0.1097], ["Si", 0.8333, 0.8333, 0.1097], ["Si", 0.6667, 1.0, 0.1097], ["Si", 0.8333, 0.3333, 0.1097], ["Si", 0.0, 0.6667, 0.1097], ["Si", 0.0, 0.1667, 0.1097], ["C", 0.1667, 0.6667, 0.1234], ["C", 0.3333, 0.0, 0.1234], ["C", 0.1667, 0.1667, 0.1234], ["C", 0.3333, 0.5, 0.1234], ["C", 0.5, 0.8333, 0.1234], ["C", 0.5, 0.3333, 0.1234], ["C", 0.6667, 0.6667, 0.1234], ["C", 0.8333, 0.0, 0.1234], ["C", 0.6667, 0.1667, 0.1234], ["C", 0.8333, 0.5, 0.1234], ["C", 0.0, 0.8333, 0.1234], ["C", 0.0, 0.3333, 0.1234], ["Si", 0.1667, 0.6667, 0.1645], ["Si", 0.3333, 0.0, 0.1645], ["Si", 0.1667, 0.1667, 0.1645], ["Si", 0.3333, 0.5, 0.1645], ["Si", 0.5, 0.8333, 0.1645], ["Si", 0.5, 0.3333, 0.1645], ["Si", 0.6667, 0.6667, 0.1645], ["Si", 0.8333, 0.0, 0.1645], ["Si", 0.6667, 0.1667, 0.1645], ["Si", 0.8333, 0.5, 0.1645], ["Si", 0.0, 0.8333, 0.1645], ["Si", 0.0, 0.3333, 0.1645], ["C", 1.0, 0.5, 0.1781], ["C", 0.1667, 0.8333, 0.1781], ["C", 0.0, 0.0, 0.1781], ["C", 0.1667, 0.3333, 0.1781], ["C", 0.3333, 0.6667, 0.1781], ["C", 0.3333, 0.1667, 0.1781], ["C", 0.5, 0.5, 0.1781], ["C", 0.6667, 0.8333, 0.1781], ["C", 0.5, 1.0, 0.1781], ["C", 0.6667, 0.3333, 0.1781], ["C", 0.8333, 0.6667, 0.1781], ["C", 0.8333, 0.1667, 0.1781], ["Si", 1.0, 0.5, 0.2193], ["Si", 0.1667, 0.8333, 0.2193], ["Si", 0.0, 0.0, 0.2193], ["Si", 0.1667, 0.3333, 0.2193], ["Si", 0.3333, 0.6667, 0.2193], ["Si", 0.3333, 0.1667, 0.2193], ["Si", 0.5, 0.5, 0.2193], ["Si", 0.6667, 0.8333, 0.2193], ["Si", 0.5, 1.0, 0.2193], ["Si", 0.6667, 0.3333, 0.2193], ["Si", 0.8333, 0.6667, 0.2193], ["Si", 0.8333, 0.1667, 0.2193], ["C", 0.1667, 0.6667, 0.233], ["C", 0.3333, 0.0, 0.233], ["C", 0.1667, 0.1667, 0.233], ["C", 0.3333, 0.5, 0.233], ["C", 0.5, 0.8333, 0.233], ["C", 0.5, 0.3333, 0.233], ["C", 0.6667, 0.6667, 0.233], ["C", 0.8333, 0.0, 0.233], ["C", 0.6667, 0.1667, 0.233], ["C", 0.8333, 0.5, 0.233], ["C", 0.0, 0.8333, 0.233], ["C", 0.0, 0.3333, 0.233], ["H", 0.1667, 0.6667, 0.2563], ["H", 0.3333, 0.0, 0.2563], ["H", 0.1667, 0.1667, 0.2563], ["H", 0.3333, 0.5, 0.2563], ["H", 0.5, 0.8333, 0.2563], ["H", 0.5, 0.3333, 0.2563], ["H", 0.6667, 0.6667, 0.2563], ["H", 0.8333, 0.0, 0.2563], ["H", 0.6667, 0.1667, 0.2563], ["H", 0.8333, 0.5, 0.2563], ["H", 0.0, 0.8333, 0.2563], ["H", 0.0, 0.3333, 0.2563], ["La", 0.9059, 0.7515, 0.7346], ["O", 0.3084, 0.8744, 0.9049], ["O", 0.6668, 0.3191, 0.9649], ["O", 0.4942, 0.6754, 0.846], ["Lu", 0.5268, 0.6906, 0.937], ["La", 0.3066, 0.0089, 0.7357], ["O", 0.1611, 0.333, 0.6341], ["O", 0.9682, 0.6788, 0.6923], ["La", 0.7082, 0.4853, 0.9284], ["La", 0.9508, 0.3405, 0.6676], ["O", 0.5032, 0.5096, 0.9618], ["Lu", 0.2088, 0.5669, 0.7391], ["La", 0.0625, 0.9054, 0.6663], ["O", 0.5642, 0.0756, 0.7447], ["O", 0.5031, 0.9865, 0.633], ["O", 0.5215, 0.0076, 0.9648], ["O", 0.8593, 0.9443, 0.8434], ["O", 0.7239, 0.6895, 0.8033], ["Lu", 0.4483, 0.3175, 0.8531], ["O", 0.3313, 0.5844, 0.9107], ["La", 0.6144, 0.8827, 0.7332], ["Lu", 0.9976, 0.3857, 0.7957], ["O", 0.8346, 0.6668, 0.9643], ["O", 0.6727, 0.4738, 0.7493], ["La", 0.2654, 0.3145, 0.9222], ["La", 0.1703, 0.662, 0.9318], ["O", 0.0168, 0.3812, 0.8427], ["Lu", 0.4661, 0.4291, 0.734], ["O", 0.6727, 0.3458, 0.6319], ["O", 0.7205, 0.2528, 0.9106], ["O", 0.2166, 0.5659, 0.7877], ["O", 0.8486, 0.6947, 0.6319], ["La", 0.8826, 0.2407, 0.9428], ["O", 0.1198, 0.0438, 0.8978], ["O", 0.9383, 0.576, 0.9004], ["La", 0.5533, 0.0562, 0.8052], ["O", 0.4937, 0.1354, 0.8512], ["Lu", 0.3423, 0.4621, 0.6601], ["La", 0.5075, 0.166, 0.6637], ["La", 0.7287, 0.5457, 0.6692], ["O", 0.6121, 0.8816, 0.7879], ["O", 0.2312, 0.1341, 0.8389], ["La", 0.7562, 0.3044, 0.7382], ["O", 0.2276, 0.7646, 0.8352], ["O", 0.7545, 0.7692, 0.6931], ["O", 0.6896, 0.4751, 0.8475], ["La", 0.7185, 0.9257, 0.6608], ["O", 0.4331, 0.6071, 0.7435], ["O", 0.7484, 0.2833, 0.795], ["O", 0.3344, 0.1692, 0.6334], ["O", 0.482, 0.3251, 0.9029], ["Lu", 0.1474, 0.7612, 0.7923], ["Lu", 0.7114, 0.4818, 0.7986], ["O", 0.9912, 0.0254, 0.965], ["O", 0.0783, 0.9741, 0.7162], ["La", 0.9702, 0.8712, 0.9311], ["O", 0.4555, 0.3756, 0.8045], ["O", 0.9738, 0.0007, 0.6326], ["O", 0.3504, 0.6821, 0.9651], ["O", 0.8237, 0.1599, 0.633], ["O", 0.8474, 0.113, 0.6983], ["La", 0.0493, 0.1706, 0.8596], ["La", 0.0251, 0.1469, 0.7343], ["O", 0.5217, 0.5158, 0.6324], ["O", 0.3326, 0.1738, 0.9617], ["O", 0.0199, 0.2697, 0.9049], ["La", 0.8252, 0.3777, 0.8686], ["O", 0.2081, 0.5072, 0.6916], ["O", 0.288, 0.2317, 0.748], ["O", 0.5099, 0.8501, 0.6882], ["La", 0.4644, 0.1048, 0.9277], ["La", 0.2505, 0.9511, 0.8628], ["O", 0.286, 0.374, 0.868], ["O", 0.7085, 0.7095, 0.9102], ["O", 0.0051, 0.3685, 0.7462], ["O", 0.4624, 0.3977, 0.6896], ["O", 0.1474, 0.3362, 0.964], ["Lu", 0.2384, 0.1552, 0.7937], ["O", 0.7383, 0.3358, 0.69], ["O", 0.1979, 0.7583, 0.7449], ["O", 0.6792, 0.8505, 0.9649], ["La", 0.2626, 0.5772, 0.8624], ["O", 0.8373, 0.9286, 0.7496], ["O", 0.0319, 0.1748, 0.7926], ["Lu", 0.8604, 0.9261, 0.7963], ["O", 0.9842, 0.481, 0.964], ["O", 0.3354, 0.0132, 0.7889], ["La", 0.2782, 0.7537, 0.6687], ["O", 0.308, 0.9751, 0.6864], ["O", 0.9423, 0.5683, 0.7902], ["La", 0.4709, 0.628, 0.7967], ["O", 0.0072, 0.5109, 0.6331], ["O", 0.1523, 0.8347, 0.9625], ["O", 0.3496, 0.6509, 0.6328], ["O", 0.0495, 0.9053, 0.7836], ["La", 0.7161, 0.7135, 0.8587], ["O", 0.1763, 0.8329, 0.6318]]}, "structure_after_r2scan": {"lattice_angstrom": [[9.228, 5.328, 0.0], [-9.228, 5.328, 0.0], [0.0, 0.0, 45.923]], "sites_fractional": [["Si", 0.0004, 0.5008, 0.5982], ["Si", 0.1705, 0.8321, 0.5968], ["Si", 0.9971, 0.999, 0.5975], ["Si", 0.1634, 0.3291, 0.598], ["Si", 0.3335, 0.6581, 0.5976], ["Si", 0.3319, 0.1659, 0.598], ["Si", 0.5036, 0.4998, 0.5967], ["Si", 0.6662, 0.8312, 0.5872], ["Si", 0.5011, 0.9988, 0.5978], ["Si", 0.6666, 0.3343, 0.5966], ["Si", 0.8406, 0.6724, 0.5965], ["Si", 0.8298, 0.1662, 0.5974], ["C", 0.1694, 0.6644, 0.5836], ["C", 0.3357, 0.0003, 0.5836], ["C", 0.1643, 0.1645, 0.5838], ["C", 0.3334, 0.495, 0.5833], ["C", 0.4976, 0.8298, 0.5833], ["C", 0.4994, 0.3325, 0.5831], ["C", 0.6695, 0.6659, 0.5822], ["C", 0.8322, 0.0006, 0.5825], ["C", 0.6656, 0.1658, 0.5832], ["C", 0.8349, 0.5019, 0.5834], ["C", 0.0047, 0.8366, 0.5829], ["C", 0.9984, 0.332, 0.584], ["Si", 0.1667, 0.6655, 0.5425], ["Si", 0.334, 0.0008, 0.5425], ["Si", 0.1666, 0.1661, 0.5426], ["Si", 0.3323, 0.498, 0.5423], ["Si", 0.4984, 0.8327, 0.5412], ["Si", 0.499, 0.3325, 0.5423], ["Si", 0.6671, 0.6655, 0.5407], ["Si", 0.834, 0.0011, 0.5409], ["Si", 0.6663, 0.1671, 0.5423], ["Si", 0.8342, 0.5005, 0.5424], ["Si", 0.0018, 0.8343, 0.5422], ["Si", 0.9995, 0.3335, 0.5427], ["C", 0.1667, 0.5, 0.5283], ["C", 0.3333, 0.8333, 0.5283], ["C", 0.1667, 1.0, 0.5283], ["C", 0.3333, 0.3333, 0.5283], ["C", 0.5, 0.6667, 0.5283], ["C", 0.5, 0.1667, 0.5283], ["C", 0.6667, 0.5, 0.5283], ["C", 0.8333, 0.8333, 0.5283], ["C", 0.6667, 1.0, 0.5283], ["C", 0.8333, 0.3333, 0.5283], ["C", 0.0, 0.6667, 0.5283], ["C", 0.0, 0.1667, 0.5283], ["Si", 0.1667, 0.5, 0.4871], ["Si", 0.3333, 0.8333, 0.4871], ["Si", 0.1667, 1.0, 0.4871], ["Si", 0.3333, 0.3333, 0.4871], ["Si", 0.5, 0.6667, 0.4871], ["Si", 0.5, 0.1667, 0.4871], ["Si", 0.6667, 0.5, 0.4871], ["Si", 0.8333, 0.8333, 0.4871], ["Si", 0.6667, 1.0, 0.4871], ["Si", 0.8333, 0.3333, 0.4871], ["Si", 0.0, 0.6667, 0.4871], ["Si", 0.0, 0.1667, 0.4871], ["C", 0.1667, 0.6667, 0.4733], ["C", 0.3333, 0.0, 0.4733], ["C", 0.1667, 0.1667, 0.4733], ["C", 0.3333, 0.5, 0.4733], ["C", 0.5, 0.8333, 0.4733], ["C", 0.5, 0.3333, 0.4733], ["C", 0.6667, 0.6667, 0.4733], ["C", 0.8333, 0.0, 0.4733], ["C", 0.6667, 0.1667, 0.4733], ["C", 0.8333, 0.5, 0.4733], ["C", 0.0, 0.8333, 0.4733], ["C", 0.0, 0.3333, 0.4733], ["Si", 0.1667, 0.6667, 0.4322], ["Si", 0.3333, 0.0, 0.4322], ["Si", 0.1667, 0.1667, 0.4322], ["Si", 0.3333, 0.5, 0.4322], ["Si", 0.5, 0.8333, 0.4322], ["Si", 0.5, 0.3333, 0.4322], ["Si", 0.6667, 0.6667, 0.4322], ["Si", 0.8333, 0.0, 0.4322], ["Si", 0.6667, 0.1667, 0.4322], ["Si", 0.8333, 0.5, 0.4322], ["Si", 0.0, 0.8333, 0.4322], ["Si", 0.0, 0.3333, 0.4322], ["C", 1.0, 0.5, 0.4187], ["C", 0.1667, 0.8333, 0.4187], ["C", 0.0, 0.0, 0.4187], ["C", 0.1667, 0.3333, 0.4187], ["C", 0.3333, 0.6667, 0.4187], ["C", 0.3333, 0.1667, 0.4187], ["C", 0.5, 0.5, 0.4187], ["C", 0.6667, 0.8333, 0.4187], ["C", 0.5, 1.0, 0.4187], ["C", 0.6667, 0.3333, 0.4187], ["C", 0.8333, 0.6667, 0.4187], ["C", 0.8333, 0.1667, 0.4187], ["Si", 1.0, 0.5, 0.3774], ["Si", 0.1667, 0.8333, 0.3774], ["Si", 0.0, 0.0, 0.3774], ["Si", 0.1667, 0.3333, 0.3774], ["Si", 0.3333, 0.6667, 0.3774], ["Si", 0.3333, 0.1667, 0.3774], ["Si", 0.5, 0.5, 0.3774], ["Si", 0.6667, 0.8333, 0.3774], ["Si", 0.5, 1.0, 0.3774], ["Si", 0.6667, 0.3333, 0.3774], ["Si", 0.8333, 0.6667, 0.3774], ["Si", 0.8333, 0.1667, 0.3774], ["C", 0.1667, 0.6667, 0.3637], ["C", 0.3333, 0.0, 0.3637], ["C", 0.1667, 0.1667, 0.3637], ["C", 0.3333, 0.5, 0.3637], ["C", 0.5, 0.8333, 0.3637], ["C", 0.5, 0.3333, 0.3637], ["C", 0.6667, 0.6667, 0.3637], ["C", 0.8333, 0.0, 0.3637], ["C", 0.6667, 0.1667, 0.3637], ["C", 0.8333, 0.5, 0.3637], ["C", 0.0, 0.8333, 0.3637], ["C", 0.0, 0.3333, 0.3637], ["H", 0.1667, 0.6667, 0.3404], ["H", 0.3333, 0.0, 0.3404], ["H", 0.1667, 0.1667, 0.3404], ["H", 0.3333, 0.5, 0.3404], ["H", 0.5, 0.8333, 0.3404], ["H", 0.5, 0.3333, 0.3404], ["H", 0.6667, 0.6667, 0.3404], ["H", 0.8333, 0.0, 0.3404], ["H", 0.6667, 0.1667, 0.3404], ["H", 0.8333, 0.5, 0.3404], ["H", 0.0, 0.8333, 0.3404], ["H", 0.0, 0.3333, 0.3404], ["Si", 0.9946, 0.4985, 0.9993], ["Si", 0.1646, 0.8331, 0.999], ["Si", 0.0009, 0.0057, 0.9997], ["Si", 0.167, 0.3338, 0.9993], ["Si", 0.3365, 0.6684, 0.0002], ["Si", 0.3328, 0.1665, 0.9972], ["Si", 0.5006, 0.5006, 0.9984], ["Si", 0.6665, 0.8369, 0.9999], ["Si", 0.4992, 0.9961, 0.9994], ["Si", 0.6648, 0.3321, 1.0], ["Si", 0.8336, 0.6691, 0.9997], ["Si", 0.8304, 0.1651, 0.0108], ["C", 0.1649, 0.6649, 0.0126], ["C", 0.3331, 0.0001, 0.0124], ["C", 0.1685, 0.1688, 0.0131], ["C", 0.3336, 0.4995, 0.0131], ["C", 0.5004, 0.8339, 0.0145], ["C", 0.4987, 0.3332, 0.0126], ["C", 0.6659, 0.668, 0.013], ["C", 0.8334, 0.9998, 0.015], ["C", 0.6636, 0.1656, 0.0146], ["C", 0.8314, 0.5002, 0.0136], ["C", 0.9998, 0.8367, 0.0132], ["C", 0.9993, 0.3339, 0.014], ["Si", 0.1661, 0.6667, 0.0541], ["Si", 0.3327, 0.9997, 0.0539], ["Si", 0.1681, 0.167, 0.0542], ["Si", 0.3341, 0.4995, 0.0542], ["Si", 0.4994, 0.8328, 0.0549], ["Si", 0.4994, 0.3338, 0.054], ["Si", 0.6657, 0.6662, 0.0542], ["Si", 0.8332, 0.9986, 0.0562], ["Si", 0.6649, 0.1663, 0.056], ["Si", 0.8329, 0.5007, 0.0545], ["Si", 0.0005, 0.8343, 0.0543], ["Si", 0.001, 0.3344, 0.0558], ["C", 0.1667, 0.5, 0.0684], ["C", 0.3333, 0.8333, 0.0684], ["C", 0.1667, 1.0, 0.0684], ["C", 0.3333, 0.3333, 0.0684], ["C", 0.5, 0.6667, 0.0684], ["C", 0.5, 0.1667, 0.0684], ["C", 0.6667, 0.5, 0.0684], ["C", 0.8333, 0.8333, 0.0684], ["C", 0.6667, 1.0, 0.0684], ["C", 0.8333, 0.3333, 0.0684], ["C", 0.0, 0.6667, 0.0684], ["C", 0.0, 0.1667, 0.0684], ["Si", 0.1667, 0.5, 0.1097], ["Si", 0.3333, 0.8333, 0.1097], ["Si", 0.1667, 1.0, 0.1097], ["Si", 0.3333, 0.3333, 0.1097], ["Si", 0.5, 0.6667, 0.1097], ["Si", 0.5, 0.1667, 0.1097], ["Si", 0.6667, 0.5, 0.1097], ["Si", 0.8333, 0.8333, 0.1097], ["Si", 0.6667, 1.0, 0.1097], ["Si", 0.8333, 0.3333, 0.1097], ["Si", 0.0, 0.6667, 0.1097], ["Si", 0.0, 0.1667, 0.1097], ["C", 0.1667, 0.6667, 0.1234], ["C", 0.3333, 0.0, 0.1234], ["C", 0.1667, 0.1667, 0.1234], ["C", 0.3333, 0.5, 0.1234], ["C", 0.5, 0.8333, 0.1234], ["C", 0.5, 0.3333, 0.1234], ["C", 0.6667, 0.6667, 0.1234], ["C", 0.8333, 0.0, 0.1234], ["C", 0.6667, 0.1667, 0.1234], ["C", 0.8333, 0.5, 0.1234], ["C", 0.0, 0.8333, 0.1234], ["C", 0.0, 0.3333, 0.1234], ["Si", 0.1667, 0.6667, 0.1645], ["Si", 0.3333, 0.0, 0.1645], ["Si", 0.1667, 0.1667, 0.1645], ["Si", 0.3333, 0.5, 0.1645], ["Si", 0.5, 0.8333, 0.1645], ["Si", 0.5, 0.3333, 0.1645], ["Si", 0.6667, 0.6667, 0.1645], ["Si", 0.8333, 0.0, 0.1645], ["Si", 0.6667, 0.1667, 0.1645], ["Si", 0.8333, 0.5, 0.1645], ["Si", 0.0, 0.8333, 0.1645], ["Si", 0.0, 0.3333, 0.1645], ["C", 1.0, 0.5, 0.1781], ["C", 0.1667, 0.8333, 0.1781], ["C", 0.0, 0.0, 0.1781], ["C", 0.1667, 0.3333, 0.1781], ["C", 0.3333, 0.6667, 0.1781], ["C", 0.3333, 0.1667, 0.1781], ["C", 0.5, 0.5, 0.1781], ["C", 0.6667, 0.8333, 0.1781], ["C", 0.5, 1.0, 0.1781], ["C", 0.6667, 0.3333, 0.1781], ["C", 0.8333, 0.6667, 0.1781], ["C", 0.8333, 0.1667, 0.1781], ["Si", 1.0, 0.5, 0.2193], ["Si", 0.1667, 0.8333, 0.2193], ["Si", 0.0, 0.0, 0.2193], ["Si", 0.1667, 0.3333, 0.2193], ["Si", 0.3333, 0.6667, 0.2193], ["Si", 0.3333, 0.1667, 0.2193], ["Si", 0.5, 0.5, 0.2193], ["Si", 0.6667, 0.8333, 0.2193], ["Si", 0.5, 1.0, 0.2193], ["Si", 0.6667, 0.3333, 0.2193], ["Si", 0.8333, 0.6667, 0.2193], ["Si", 0.8333, 0.1667, 0.2193], ["C", 0.1667, 0.6667, 0.233], ["C", 0.3333, 0.0, 0.233], ["C", 0.1667, 0.1667, 0.233], ["C", 0.3333, 0.5, 0.233], ["C", 0.5, 0.8333, 0.233], ["C", 0.5, 0.3333, 0.233], ["C", 0.6667, 0.6667, 0.233], ["C", 0.8333, 0.0, 0.233], ["C", 0.6667, 0.1667, 0.233], ["C", 0.8333, 0.5, 0.233], ["C", 0.0, 0.8333, 0.233], ["C", 0.0, 0.3333, 0.233], ["H", 0.1667, 0.6667, 0.2563], ["H", 0.3333, 0.0, 0.2563], ["H", 0.1667, 0.1667, 0.2563], ["H", 0.3333, 0.5, 0.2563], ["H", 0.5, 0.8333, 0.2563], ["H", 0.5, 0.3333, 0.2563], ["H", 0.6667, 0.6667, 0.2563], ["H", 0.8333, 0.0, 0.2563], ["H", 0.6667, 0.1667, 0.2563], ["H", 0.8333, 0.5, 0.2563], ["H", 0.0, 0.8333, 0.2563], ["H", 0.0, 0.3333, 0.2563], ["La", 0.8829, 0.7223, 0.7321], ["O", 0.2679, 0.8758, 0.9065], ["O", 0.6634, 0.3138, 0.9651], ["O", 0.5069, 0.6531, 0.8461], ["Lu", 0.5375, 0.6911, 0.9375], ["La", 0.2824, 0.9724, 0.7368], ["O", 0.1608, 0.3298, 0.6338], ["O", 0.9737, 0.6662, 0.6907], ["La", 0.72, 0.4861, 0.9299], ["La", 0.9504, 0.3286, 0.6673], ["O", 0.5048, 0.5059, 0.9619], ["Lu", 0.2134, 0.5291, 0.7387], ["La", 0.054, 0.8942, 0.6656], ["O", 0.5438, 0.0534, 0.7427], ["O", 0.5061, 0.9855, 0.6331], ["O", 0.5158, 0.0021, 0.9646], ["O", 0.9126, 0.904, 0.8442], ["O", 0.7283, 0.6659, 0.8033], ["Lu", 0.4558, 0.2955, 0.8559], ["O", 0.3476, 0.598, 0.9095], ["La", 0.5921, 0.8573, 0.7346], ["Lu", 0.992, 0.353, 0.796], ["O", 0.8382, 0.67, 0.9644], ["O", 0.6796, 0.4534, 0.7494], ["La", 0.2777, 0.3163, 0.9235], ["La", 0.1733, 0.6505, 0.9319], ["O", 0.0214, 0.3512, 0.8421], ["Lu", 0.4717, 0.4028, 0.7327], ["O", 0.6647, 0.3356, 0.6318], ["O", 0.7304, 0.24, 0.9113], ["O", 0.2142, 0.5282, 0.7877], ["O", 0.8456, 0.6932, 0.6314], ["La", 0.8967, 0.2325, 0.943], ["O", 0.1189, 0.0752, 0.9025], ["O", 0.9454, 0.5877, 0.9005], ["La", 0.5378, 0.0323, 0.8062], ["O", 0.4735, 0.0994, 0.8547], ["Lu", 0.3438, 0.453, 0.6597], ["La", 0.4954, 0.1546, 0.6644], ["La", 0.7303, 0.531, 0.667], ["O", 0.5492, 0.8422, 0.7864], ["O", 0.2359, 0.1237, 0.8394], ["La", 0.7482, 0.2707, 0.7369], ["O", 0.246, 0.7474, 0.8343], ["O", 0.7542, 0.7549, 0.6913], ["O", 0.6956, 0.4471, 0.8483], ["La", 0.7114, 0.9163, 0.6621], ["O", 0.4373, 0.5753, 0.7431], ["O", 0.7447, 0.2521, 0.7931], ["O", 0.3302, 0.1669, 0.6334], ["O", 0.4933, 0.3217, 0.9043], ["Lu", 0.1578, 0.7166, 0.7911], ["Lu", 0.7193, 0.4571, 0.7996], ["O", 0.9888, 0.0197, 0.9647], ["O", 0.0632, 0.9551, 0.7155], ["La", 0.002, 0.872, 0.9314], ["O", 0.4679, 0.3551, 0.8055], ["O", 0.9689, 0.9952, 0.6323], ["O", 0.3524, 0.6756, 0.9651], ["O", 0.8214, 0.152, 0.6329], ["O", 0.8258, 0.0882, 0.6999], ["La", 0.0564, 0.1556, 0.8602], ["La", 0.0109, 0.1174, 0.7363], ["O", 0.5246, 0.5185, 0.6318], ["O", 0.3314, 0.1678, 0.9616], ["O", 0.0306, 0.3198, 0.9046], ["La", 0.8574, 0.3787, 0.8724], ["O", 0.2011, 0.4835, 0.691], ["O", 0.2875, 0.2121, 0.7472], ["O", 0.4991, 0.8196, 0.6879], ["La", 0.4675, 0.1009, 0.9268], ["La", 0.2298, 0.9208, 0.86], ["O", 0.2923, 0.3568, 0.8695], ["O", 0.7151, 0.7042, 0.9107], ["O", 0.9995, 0.3396, 0.7462], ["O", 0.4665, 0.3822, 0.6879], ["O", 0.1491, 0.334, 0.9643], ["Lu", 0.2665, 0.1661, 0.7944], ["O", 0.7363, 0.3213, 0.6892], ["O", 0.2247, 0.728, 0.7438], ["O", 0.6783, 0.8563, 0.9651], ["La", 0.2742, 0.5599, 0.8619], ["O", 0.8203, 0.9, 0.7536], ["O", 0.0412, 0.1397, 0.7921], ["Lu", 0.9006, 0.8895, 0.7967], ["O", 0.9816, 0.4763, 0.9638], ["O", 0.3228, 0.998, 0.7905], ["La", 0.2616, 0.7333, 0.6699], ["O", 0.2988, 0.959, 0.6868], ["O", 0.9507, 0.5355, 0.7972], ["La", 0.4764, 0.6065, 0.7969], ["O", 0.0012, 0.5024, 0.6337], ["O", 0.154, 0.8252, 0.9636], ["O", 0.3472, 0.6465, 0.633], ["O", 0.0413, 0.8351, 0.7758], ["La", 0.7268, 0.6859, 0.8599], ["O", 0.1745, 0.8267, 0.632]]}, "definitions": "The barrier for holes is the channel's valence edge less the insulator's, and that for electrons is the insulator's conduction edge less the channel's. By our own rule, the glass's valence edge passes over one filled level for every 20 anions, which in oxides usually puts it 0.2 to 0.7 eV under the highest, and with nitrogen can put it further. Its conduction edge passes over up to as many empty levels that are spread over fewer than ten atoms.", "run_times": ["r²SCAN and HSE06 on the channel's crystal (8 atoms): 8 s on 16 vCPUs (Intel Xeon).", "melt, quench and vibrations of the glass with PET-MAD, 6 runs (90 atoms): 1,186 to 3,933 s each on 4 vCPUs (AMD EPYC).", "r²SCAN relaxation of the glass in the DFT code, 6 runs (90 atoms): 345 to 924 s each on 16 vCPUs (AMD EPYC, Intel Xeon).", "levels of the glass in the DFT code, once with HSE06 and twice with dielectric-dependent PBE0, 6 runs (90 atoms): 463 to 1,477 s each on 16 vCPUs (Intel Xeon).", "melt and quench of the insulator on the channel with PET-MAD, 10 runs (265 atoms): 1,082 to 1,375 s each on 16 vCPUs (AMD EPYC).", "r²SCAN relaxation of the stack in the DFT code, 10 runs (361 atoms): 305 to 690 s each on 16 vCPUs (Intel Xeon)."]}